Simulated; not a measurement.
{"step": "cyclo[CH2CHCHCHCHCH]* → C6H6* + H*", "abbreviations": {"C6H6": "benzene, C6H6"}, "face": "Ir(111)", "about": "Part of a network of reactions for the thermal atomic layer deposition of Ir on itself. The slab was cut from the crystal at rev-vdW-DF2's lattice (a = 3.859 Å), and is 11.1 Å thick, with its lowest 67% of atoms held. In rev-vdW-DF2's tests of this slab with Cl, CO and an adatom, a finer k-mesh than the energies' moved an energy of adsorption by up to 0.02 eV (1.0%), a wider cell (where the site was the same) by 0.05 eV (2.3%), and more held layers by 0.06 eV (2.9%), where the percentages are of those energies' mean size.", "method": "Plane-wave PAW DFT in our DFT code. rev-vdW-DF2 made the structures and vibrations, from starts that learned potentials proposed, and r²SCAN+rVV10, optB88-vdW and RPBE are single points on those structures. optB88-vdW is close kin to rev-vdW-DF2, so their agreement shows little, and RPBE has no dispersion, so it binds large fragments too weakly. A star marks what is adsorbed. Each fragment is alone in its cell on a clean face, where a film that grows is crowded and rough. Energies are electronic, with no zero-point energy unless they say so. The slab is Ir96, with its lowest 64 atoms held, in a cell of 1.03 nm² by 27.5 Å, with a dipole correction. Its k-mesh is 2×2 shifted for structures and 3×3 shifted for energies, which are extrapolated from a Gaussian smearing of 0.2 eV. Each energy had a search for lower electronic states. rev-vdW-DF2's also tested for a magnet, and the other methods have spin only where it found one. Wavenumbers are with the slab held still, so by the reduced mass the stretch of a bond to one of its atoms is too low, by up to about half where that atom is much the lighter. Reactants and products are each at their lowest found, and apart, from runs that aren't among those timed here. Atoms count as bonded within 1.22 times the sum of their covalent radii plus 0.1 Å, and hollows of different stacking aren't told apart.", "search": "The learned potential PET-MAD began 18 scans and 40 guesses with the bonds half made, and refined the lowest, which it also tried at 24 other places. DFT tried 2 of the lowest paths, and a lower one may exist. Moves between sites and conformers are taken to be faster than the step. One calculator jumped between all these structures, which is the likely cause of any warning on its trajectory's energy.", "known_errors": ["Against 15 barriers of small molecules on Ru, Rh, Ir and NiAl, derived from measurements (three are those of functionals that match molecular beams, one of them RPBE), the mean absolute error was 0.41 eV (46% of the mean size) in rev-vdW-DF2, 0.50 (55%) in r²SCAN+rVV10, 0.35 (39%) in optB88-vdW and 0.16 (18%) in RPBE. On average rev-vdW-DF2 put the 7 from the gas 0.56 eV (77%) too low, the 5 splittings on the surface 0.29 eV (31%) too low and the 3 recombinations 0.28 eV (22%) too high. In rev-vdW-DF2, 29 differences between them of over 0.2 eV (0.87 on average) were 58% off, and 86% had the right sign. So rev-vdW-DF2 missed our pass mark (0.2 eV and 25%, with differences under 50% off and 85% right in sign). RPBE met it. Trends between faces are barely tested. No measured case had a halogen, a precursor or a large ligand, or was on Mo or a silicide.", "A random 162 steps were searched again on PET-MAD alone, about three times as hard and from another seed. In rev-vdW-DF2 its top was over 0.1 eV lower (about 14% of a typical barrier) in 24, and that much higher in 11. Only 10 of the lower ones were converged saddles that lead to the products, and those were at most 0.5 eV lower.", "As a test of the program alone, VASP made r²SCAN+rVV10 single points on the same structures for 1099 steps of smaller fragments without spin. Its barriers differed from our DFT code's by a mean 0.004 eV (0.6% of their mean size), and by at most 0.03."], "outcome": "The top is a saddle that was converged on DFT's forces, with a negative curvature along its mode. DFT relaxations from its two sides gave the structures before and after it. Those could stop at 0.05 eV/Å, so either may be a shelf and no true minimum.", "top_above_the_reactants_eV": {"rev-vdW-DF2": 0.44, "r²SCAN+rVV10": 0.41, "optB88-vdW": 0.54, "RPBE": 0.55, "range": "0.14 eV, 29% of their mean size (0.13 eV without RPBE)"}, "reaction_energy_eV": {"rev-vdW-DF2": -0.47, "r²SCAN+rVV10": -0.54, "optB88-vdW": -0.41, "RPBE": -0.35, "range": "0.19 eV, 43% of their mean size (0.13 eV without RPBE)", "signs": "agree"}, "rates": {"about": "By transition-state theory, at kT/h over the highest in free energy of the top and the two sides, with no tunnelling, diffusion or count of equivalent paths. Where two fragments meet, a constant is per site, and is to be multiplied by both coverages. The adsorbate's atoms vibrate harmonically on a rigid slab, with imaginary modes and those under 50 cm⁻¹ raised to that, which understates the entropy of what is loosely bound.", "°C": [200, 300, 400], "forward": {"rev-vdW-DF2_zero_point_change_to_the_top_eV": -0.13, "rev-vdW-DF2_prefactor_over_the_top_at_300_°C_per_s": "4.6e+12", "log10_rate_constant_per_s": {"rev-vdW-DF2": [9.3, 9.9, 10.4], "r²SCAN+rVV10": [9.6, 10.2, 10.6], "optB88-vdW": [8.2, 9.0, 9.6], "RPBE": [8.1, 9.0, 9.6], "range": [1.5, 1.2, 1.0], "range_without_RPBE": [1.4, 1.2, 1.0]}}, "backward": {"rev-vdW-DF2_zero_point_change_to_the_top_eV": -0.02, "rev-vdW-DF2_prefactor_over_the_top_at_300_°C_per_s": "6.5e+12", "log10_rate_constant_per_s": {"rev-vdW-DF2": [3.3, 4.9, 6.1], "r²SCAN+rVV10": [2.9, 4.6, 5.9], "optB88-vdW": [2.9, 4.6, 5.8], "RPBE": [3.4, 5.1, 6.2], "range": [0.5, 0.5, 0.4], "range_without_RPBE": [0.4, 0.3, 0.3]}}}, "in_rev-vdW-DF2": {"apart": {"cyclo[CH2CHCHCHCHCH]*": "C to 1 Ir (×5)", "C6H6*": "C to 1 Ir (×6)", "H*": "H to 1 Ir"}, "along_the_path": {"before": {"eV_against_the_top_on_the_structures_mesh": -0.42, "parting_C7–H9_Å": 1.11, "bonded": "C to 1 Ir (×5)"}, "top": {"eV_against_the_top_on_the_structures_mesh": 0.0, "parting_C7–H9_Å": 1.5, "bonded": "C to 1 Ir (×6); H to 1 Ir"}, "after": {"eV_against_the_top_on_the_structures_mesh": -0.78, "parting_C7–H9_Å": 2.74, "bonded": "C to 1 Ir (×6); H to 3 Ir"}}, "at_the_top": {"bonds_to_the_slab_Å": {"C1–Ir(s)": [2.17], "C3–Ir(s)": [2.2], "C5–Ir(s)": [2.16], "C7–Ir(s)": [2.4], "H9–Ir(s)": [1.65], "C10–Ir(s)": [2.16], "C12–Ir(s)": [2.2]}, "own_bonds_Å": {"C1–C3": 1.48, "C3–C5": 1.44, "C5–C7": 1.48, "C7–C10": 1.48, "C1–C12": 1.48, "C10–C12": 1.44}, "bader_charge_e": -0.04, "bader_charges_e": {"C1": -0.06, "C3": -0.07, "C5": -0.07, "C7": -0.04, "C10": -0.07, "C12": -0.07}, "work_function_eV": {"clean": 5.75, "with_it": 4.36}, "d_band_centre_of_the_bonded_atoms_when_clean_eV": -2.13, "largest_move_of_a_slab_atom_Å": 0.16, "wavenumbers_cm-1": "803i 151 158 176 356 372 396 442 506 518 539 568 634 813 838 863 871 873 911 916 947 989 1068 1093 1122 1133 1282 1294 1344 1350 1359 1403 2023 2903 3001 3036 3036 3048 3050", "structure_Å": "C1 0.00 0.00 2.14; H2 0.77 -0.44 2.79; C3 -0.07 1.47 2.17; H4 0.82 2.00 2.50; C5 -1.31 2.20 2.20; H6 -1.28 3.23 2.57; C7 -2.62 1.51 2.32; H8 -3.18 1.83 3.23; H9 -3.81 2.20 1.72; C10 -2.57 0.03 2.20; H11 -3.44 -0.51 2.57; C12 -1.31 -0.67 2.17; H13 -1.32 -1.72 2.50; Ir(s) 0.65 -0.38 0.11; Ir(s) -0.68 2.06 0.14; Ir(s) -3.46 2.00 0.12; Ir(s) -2.13 -0.44 0.14"}}, "run_times": ["a search for a fragment's poses with the learned potential PET-MAD (109 atoms): 279 s on 16 vCPUs (AMD EPYC).", "a search for a step's saddles with the learned potential PET-MAD (109 atoms): 718 s on 16 vCPUs (AMD EPYC).", "rev-vdW-DF2 search for a saddle and its ends in our DFT code, with the learned potential PET-MAD choosing the steps (109 atoms): 668 s on 16 vCPUs (AMD EPYC).", "rev-vdW-DF2 relaxation of a slab in our DFT code (96 atoms): 58 s on 16 vCPUs (AMD EPYC).", "rev-vdW-DF2 single point on a slab in our DFT code, with a search for lower electronic states, 3 runs (96 to 109 atoms): 30 to 457 s each on 16 vCPUs (AMD EPYC).", "r²SCAN+rVV10 single point on a slab in our DFT code, with a search for lower electronic states, 2 runs (96 to 109 atoms): 206 to 252 s each on 16 vCPUs (AMD EPYC).", "optB88-vdW single point on a slab in our DFT code, with a search for lower electronic states, 2 runs (96 to 109 atoms): 52 to 78 s each on 16 vCPUs (AMD EPYC).", "RPBE single point on a slab in our DFT code, with a search for lower electronic states, 2 runs (96 to 109 atoms): 39 to 57 s each on 16 vCPUs (AMD EPYC).", "rev-vdW-DF2 force constants of an adsorbate by finite differences in our DFT code, 3 runs (109 atoms): 532 to 743 s each on 16 vCPUs (AMD EPYC)."]}